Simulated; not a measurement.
{"material": "amorphous SiO₂/largely crystalline HfO₂ with an oxide layer of 50% Ba and 50% Nd", "family": "dipole layers between amorphous silica and largely crystalline hafnia", "design": {"dopant": "Ba", "codopant": "Nd", "share": 50}, "added_cations_1e14_per_cm2": {"Ba": 3.63, "Nd": 3.63}, "method": "Learned potentials made this structure. NEP89 quenched the two films, and PET-MAD relaxed them, and then, with every mass set to 25 u, melted the middle of the stack at 5000 K, held it at 3200 K for 4.5 ps, cooled it to 1400 K in 9 ps and then to 100 K, and relaxed it. r²SCAN in our DFT code at 500 eV (PAW, Γ point, dipole correction) then relaxed it for up to 12 steps, towards 0.12 eV/Å. Atoms tagged 0 stayed where the potentials put them, and those tagged 2 moved as one body. The undoped stacks' and crystalline oxides' values were calculated beforehand in our DFT code, with the same PAW files. A threshold shift is the vacuum step of a blank, which is the same stack with a layer of HfO₂, less this stack's. The learned potential is poor for open 4f shells, so it melted La in place of Nd, and only the DFT relaxation tells the two apart. There Nd is trivalent, with its 4f electrons held in the core, so their levels are left out of the gap.", "check_against_measurements": {"summary": "This method missed its check against measured shifts twice. At first, against the stack with no layer, only three of La, Al, Y, Mg and Sc had the right sign, where four were asked. The blank was brought in after that, and Ti, Ta, Sr and three lanthanides were tried, the last with Y standing in for them in the melt. Differences between layers were then 0.32 V off (root mean square), where 0.25 was allowed and predicting no change gives 0.44. Against the blank, ten of the 11 shifts were too negative, and two of the three measured as positive weren't reproduced. The most negative shift was about twice the largest reported for it, and for the four new elements with negative measured shifts, differences were no better than predicting none. So the check supports a large change's direction, and not its size. Most measured doses are unknown, and two values are inferred from abstracts. The other elements, and the gap, thickness and energy, are unchecked.", "properties": {"threshold shift": {"bar": "missed, with differences between layers 0.32 V off, where 0.25 was allowed and predicting no change gives 0.44, and two of three measured positive shifts not reproduced", "least_change_taken_as_resolved": "0.75 V"}}}, "limits": "There is no silicon channel, gate metal or fixed charge, and the layer was put at the interface by hand. The potentials have no explicit long-range electrostatics. PET-MAD's energies favour large dipoles more than r²SCAN's do, so it probably exaggerates differences between layers. The slab's free faces can set its gap. The melt's height is fixed by an assumed volume for each oxide, which the added thickness mostly repeats.", "caution": "Some of these results are doubtful; see the notes after them.", "zero_of_the_shifts": "The blank only adds HfO₂ to HfO₂, which should shift nothing, yet its vacuum step lies 0.26 ± 0.05 V from that of the stack with no layer, for an unknown cause. So the zero of these shifts is unsure by about that much, and those from the blank were mostly more negative than the measured ones.", "cells": 128, "threshold_shift_V": {"mean": -1.04, "standard_error": 0.076}, "added_thickness_angstrom": {"mean": 2.916, "standard_error": 0.022}, "slab_gap_r2SCAN_plus_HSE06_opening_eV": {"mean": 4.844, "standard_error": 0.048}, "energy_per_cation_from_crystalline_oxide_eV": {"mean": -0.976, "standard_error": 0.028}, "single_cells_shifts_V": [0.57, -1.47, -0.19, -1.11, -0.8, 0.21, -0.03, -1.39, -0.86, -0.73, -0.89, -2.38, -0.67, -1.42, -0.45, -1.27, -1.8, -0.13, 0.08, -0.75, -0.13, -2.25, -0.26, -2.82, 0.69, -0.97, -0.71, -0.89, -2.91, -2.87, -1.02, -1.97, -1.82, -1.29, 0.26, -1.66, -0.69, -0.25, -1.95, -1.97, -1.43, 0.49, -1.41, -1.55, -2.19, -0.59, -1.36, 0.58, -0.37, -1.89, -0.81, -0.43, -0.75, -1.72, 0.62, -1.2, -2.08, -0.48, 0.27, -1.58, -1.48, -1.68, -1.76, -2.03, -2.23, -1.49, -1.23, -1.29, -1.81, 0.02, -0.48, -0.48, 0.39, -2.01, -1.84, -1.76, -0.64, -0.87, -1.43, -0.91, -2.54, -2.09, -1.8, -1.46, -0.47, -1.65, 0.05, -0.26, -1.57, -0.67, -1.44, -1.38, -0.91, 0.24, -1.14, -0.34, -3.17, -0.2, -1.6, -1.92, -2.36, -1.19, -1.19, -1.03, -1.58, -1.72, -1.25, -0.33, 0.26, -2.31, 1.04, -0.87, -1.15, -1.18, -1.62, -0.6, -2.43, -0.53, -0.8, 0.36, -0.74, -0.22, 0.27, -0.63, -0.84, -0.71, -1.13, -0.45], "report": "Means over 128 cells, each ± its standard error. Learned potentials melted, quenched and relaxed them, and r²SCAN relaxed their middles further.\nThreshold shift from the blank: −1.04 ± 0.08 V. Single cells scatter by 0.86 V, with quartiles of −1.65, −1.07 and −0.47 V.\nThat is a dipole of −0.38 ± 0.03 D for each added cation, counted positive where the hafnia's side is positive.\nFrom the stack with no layer, the shift would be −0.78 ± 0.08 V. The check against measurements didn't settle which zero is better.\nFormal ionic charges on the same atoms, with no electronic screening, would give −1.48 ± 0.34 V from the blank.\nIn 4 of the cells, HSE06 at fixed atoms moves the shift by −0.02 ± 0.01 V. That isn't included.\nNo measured shift was compared for Ba.\nNo measured shift was compared for Nd.\nBa: effective coordination number 5.5, with Ba–O bonds of 2.71 Å. Of its oxygens, 59% also bind Si and 47% Hf. Its depths have a standard deviation of 2.1 Å.\nNd: effective coordination number 5.4, with Nd–O bonds of 2.38 Å. Of its oxygens, 43% also bind Si and 61% Hf. Its depths have a standard deviation of 2.1 Å.\nAgainst the stack with no layer, Si–O–Si bridges change by −1.9 ± 0.2 a cell, and oxygens on just one Si by +3.9 ± 0.4. Against the blank, whose HfO₂ itself opens about two bridges, they change by +0.2 ± 0.2 and −0.2 ± 0.3.\nThickness added to the stack with no layer: +2.92 ± 0.02 Å. The melt was held 3.03 Å taller, by an assumed 41.8 Å³ for each added cation with its oxygen, so this thickness mostly repeats an input.\nGap of the whole slab: 4.84 ± 0.05 eV, against 5.09 in the blank. It is r²SCAN's mean of 3.81 eV, plus the 1.04 eV that HSE06 adds in 4 of the cells.\nIn r²SCAN the highest filled state lies 94% on O, with 22% in the two unmelted outer layers. In r²SCAN the lowest empty state lies 54% on O, 25% on Hf, 10% on Si, 5% on Nd, 5% on Ba, with 51% in the two unmelted outer layers. A state's shares are as our DFT code divides it among the atoms, and another division would give other shares.\nEnergy to take in a cation from BaO (space group 225, relaxed in r²SCAN in VASP) and Nd₂O₃ (space group 206, relaxed in r²SCAN in VASP): −0.98 ± 0.03 eV. It includes what the fast quench leaves in the glass.\nThe learned potential is poor for open 4f shells, so it melted La in place of Nd, and only the DFT relaxation tells the two apart. There Nd is trivalent, with its 4f electrons held in the core, so their levels are left out of the gap.\nr²SCAN's root mean square force on the melted atoms was 0.30 eV/Å before it relaxed them. The largest force left in a cell has a median of 0.10 eV/Å, and is at most 1.98.", "notes_on_the_results": {"known_limit": "Where our DFT code holds a lanthanide's 4f shell in the core, it uses pslibrary's PAW files with an added f projector. That projector was set by agreement with VASP, so a repeat in VASP isn't wholly independent. "}, "run_times": ["melt and quench of 2 cells with the learned potential PET-MAD, 64 runs (162 atoms): 2,136 to 4,537 s each on 4 vCPUs (AMD EPYC, Intel Xeon).", "r²SCAN relaxation in our DFT code, 128 runs (162 atoms): 134 to 1,223 s each on 16 vCPUs (AMD EPYC, Intel Xeon).", "HSE06 single point in our DFT code, 4 runs (162 atoms): 414 to 756 s each on 16 vCPUs (AMD EPYC, Intel Xeon)."]}